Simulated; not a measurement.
{"defect": "interstitial O", "place": "6.8 Å into the amorphous HfO₂ from interface 2, monolayer WSe₂ over amorphous HfO₂", "stack": "amorphous HfO₂ on monolayer WSe₂", "series": ["interstitial O in a stack of amorphous HfO₂ on monolayer WSe₂, by its depth at interface 1, monolayer WSe₂ under amorphous HfO₂"], "model": "The clean cell has 210 atoms and is 13.2 × 11.4 Å in the plane. It repeats 6 Å of monolayer WSe₂ and 14 Å of amorphous HfO₂, with no vacuum. The periodic stack alternates unstrained monolayer WSe₂ with amorphous HfO₂, whose outermost O atoms are 12 Å apart, across van der Waals gaps. Two Se atoms have weak bonds, of 3.2 and 3.3 Å, to exposed Hf. The oxide's faces have 2.7 hydroxyl groups per nm². The oxide was melted and quenched alone, between flat walls, on the learned potential NEP89, and then annealed on the learned potential PET-MAD, while a restraint kept the film from polarising along the normal. This one was chosen from 8 that r²SCAN+rVV10 relaxed, by their energies, gaps, built-in fields and odd coordinations. r²SCAN+rVV10 aged it by keeping whichever of 126 local disturbances lowered it, and relaxed its atoms and its period. It is one model of many possible local structures.", "method": "Plane-wave PAW DFT in our DFT code, with waves that fade out about a cutoff of 510 eV and end at 561, the one k-point (¼, ¼, ¼) and 0.01 eV of Gaussian smearing. The meta-GGA r²SCAN and the screened hybrid HSE06 each relaxed all the atoms, at a fixed lattice. In this stack r²SCAN has rVV10 and HSE06 has D3(BJ), and the others have no dispersion. In the model that corrects for periodic images, the sheet has its bulk crystal's permittivities over one layer's spacing, and a further 0.6 Å of vacuum, with smoothed edges, parts it from the insulator on each side. That width was fitted to the far atoms' potentials in 58 charged states of such stacks with glasses, and in five with h-BN. The learned potential PET-MAD, which knows no charge, relaxed 120 starts near this site and proposed 32 forms. Rough neutral single points, and then the relaxed states' orbitals, suggested which charges could be stable with the Fermi level between about -1.6 and 3.2 eV on HSE06's scale below. No charge past ±4 was tried, nor past ±2 in a cell that differs from the clean one only by an O atom or an added H. r²SCAN relaxed the likeliest forms, and some that were built by rule, with the charge +1, 0, −1 or −2. In each charge that it held, it also relaxed any new form among the lowest two that another learned potential found from those forms and 32 or more distortions. That search had two rounds, whose starts and forms are counted together, repeats included. The second had more and other distortions, and handed up to twice as many forms to r²SCAN. HSE06 relaxed the lowest of them and further starts, with the charge +1, 0, −1 or −2. Each charge's lowest state was then solved again, in every functional, with a free spin and a search for lower electronic states. A charge counts only if it stays at the defect. Its periodic images are removed by this study's own solution of Komsa and Pasquarello's model, with a Gaussian charge and a fitted dipole between layers of calculated permittivity, lined up at the far atoms. As a check, HSE06 relaxed each state again in a cell of twice the area, without that search. A layer's band edges are calculated apart, in the same functional on a k-mesh, and lined up by the potential at its inner atoms. They are the bulk material's, and lack a thin layer's confinement, though a monolayer's are those of the lone sheet. A crystal's have r²SCAN's shift from spin–orbit coupling, which nothing else has, and a glass's lie in the tails of its bands. No energy has vibrations or temperature.", "known_errors": "Against 10 measured levels of dangling bonds at Si and SiC under SiO₂, HSE06 was 0.58 eV off on average (28% of the gap). That failed our check, as it did no better between like cases than predicting no change. On Si its +1/0 levels were on average 0.31 eV too low (28%), and its 0/−1 levels 0.13 eV too high (12%). On SiC those of a C adatom over a second-layer C, which may not be the measured centre, were 2.01 eV too high (62%). Against 46 measured levels of main-group defects in bulk crystals, placed in the middle of such stacks' channels, HSE06 gave a value for 43, and was 0.13 eV off on average (7% of the gap). That missed our marks, but beat predicting no change between like cases. Against 24 measured levels of transition metals placed likewise, HSE06 was 0.18 eV off on average (13% of the gap). That passed our check. Against 9 measured levels in insulators, which are less surely assigned, HSE06 gave a value for 7, and was 0.54 eV off on average (8% of the insulator's calculated gap), mostly too low. That missed our marks, but beat predicting no change between like cases. Against 36 measured valence offsets at insulators, HSE06 was 0.73 eV off on average (36% of their size), mostly too low. That missed our marks, but beat predicting no change between like cases. HSE06's isotropic hyperfine couplings were a median of 22% from 9 measured ones. That missed our marks, but beat predicting no change between like cases. A 4×4 k-mesh moved r²SCAN's formation energies of seven defects by up to 0.03 eV (about 1%) in a stack on Si that is 12 Å wide, and a Si vacancy's by 0.18 eV (about 5%) in one of 11 Å. The search for forms had one round unless the method says two, and it can miss a lower one, above all in a glass. After one round, a harder search put some charge over 0.1 eV lower in r²SCAN in 18 of 70 random defects, by 0.55 eV on average (19% of those formation energies) and up to 1.3. After two, a third round did so in 8 of 50 others, by 0.47 eV on average (23% of those formation energies) and up to 1.0. A state with fewer than two unpaired electrons had our DFT code's light search for lower electronic states, and its standard one lowered none of 180 such states. In 139 defects, VASP's r²SCAN levels on the same structures differed by 0.02 eV on average (0.8% of the first layer's HSE06 gap).", "notes": ["In HSE06's charge 0 the added atom has displaced one of the stack's own, which leaves O120 as the interstitial. ", "The defect may have further levels in its own layer's wider gap, since a charge whose orbital lies in the bands of monolayer WSe₂ can't be kept on it here.", "In charge −2 it lies 3.3 Å into the amorphous HfO₂ from interface 1, monolayer WSe₂ under amorphous HfO₂.", "At a level outside the gap of monolayer WSe₂, one of the two charges would in time give its carrier to those bands. It stays at the defect here, since this thin cell's gap is wider or its own atoms hold it.", "In the cell of twice the area, the stack rearranged far from the defect in charge 0 and −2, so that gives no check."], "conventions": "Edges, levels and orbitals count from each functional's own valence edge of monolayer WSe₂, where that layer comes nearest to the defect. A formation energy has the Fermi level there, and exchanges atoms with O₂ molecules. Atoms keep their numbers in the clean stack. The near atoms' places count from the defect's centre, with z across the layers. Each is at its periodic image nearest that, so a bond may cross the cell's edge. An IAO charge is an atom's charge in our DFT code's intrinsic atomic orbitals. A distortion leaves out any shift of the whole sheet against the film.", "band_edges_eV": {"HSE06": {"monolayer WSe₂": {"valence": 0.0, "conduction": 1.75}, "amorphous HfO₂": {"valence": -2.34, "conduction": 3.21}}, "HISS": {"monolayer WSe₂": {"valence": 0.0, "conduction": 1.82}, "amorphous HfO₂": {"valence": -2.88, "conduction": 3.48}}, "TASK": {"monolayer WSe₂": {"valence": 0.0, "conduction": 1.49}, "amorphous HfO₂": {"valence": -1.86, "conduction": 3.45}}, "r²SCAN": {"monolayer WSe₂": {"valence": 0.0, "conduction": 1.41}, "amorphous HfO₂": {"valence": -1.8, "conduction": 2.61}}}, "lowest held charges as the Fermi level rises through the gap of monolayer WSe₂": {"HSE06": ["−2"], "HISS": ["−2"], "TASK": ["−2"], "r²SCAN": ["−2"]}, "charge_transition_levels": [{"charges": "0/−2", "eV": {"HSE06": -0.8, "HISS": -0.81, "TASK": -1.08, "r²SCAN": -1.16}, "against monolayer WSe₂": {"under the valence edge": ["HSE06", "HISS", "TASK", "r²SCAN"]}, "in_HSE06": {"both_charges_can_be_the_lowest": true, "note": "The two charges differ in their bonds, so the distortion and any relaxation energy include that rebonding, which may have a barrier.", "from the edges of monolayer WSe₂, eV": {"over_valence": -0.8, "under_conduction": 2.55}, "from the edges of amorphous HfO₂, eV": {"over_valence": 1.54, "under_conduction": 4.01}}}], "charge_states": [{"charge": "0", "formation_energy_eV": {"HSE06": 0.71, "HISS": 0.93, "r²SCAN": 0.6}, "in_HSE06": {"net_spin_moment_mu_B": 0, "atoms": [{"atom": "O211", "bonds_angstrom": {"Hf82": 1.967, "Hf57": 2.198, "Hf80": 2.269}, "bond_angles_degrees": [87.5, 134.0, 138.2], "iao_charge": -0.81}, {"atom": "Hf53", "bonds_angstrom": {"O133": 2.044, "O161": 2.084, "O134": 2.118, "O142": 2.131, "O163": 2.181, "O167": 2.208, "O110": 2.25}, "iao_charge": 1.55, "iao_charge_in_the_clean_stack": 1.57}, {"atom": "O120", "bonds_angstrom": {"O163": 1.447, "Hf97": 2.162, "Hf91": 2.192}, "bond_angles_degrees": [72.0, 81.0, 100.5], "iao_charge": -0.41, "iao_charge_in_the_clean_stack": -0.79}, {"atom": "Hf54", "bonds_angstrom": {"O114": 1.996, "O177": 2.056, "O191": 2.088, "O127": 2.106, "O164": 2.123, "O102": 2.228}, "iao_charge": 1.51, "iao_charge_in_the_clean_stack": 1.52}, {"atom": "O148", "bonds_angstrom": {"Hf75": 2.022, "Hf66": 2.07, "Hf92": 2.135}, "bond_angles_degrees": [100.6, 113.0, 145.8], "iao_charge": -0.76, "iao_charge_in_the_clean_stack": -0.78}, {"atom": "Hf57", "bonds_angstrom": {"O158": 1.975, "O128": 2.043, "O143": 2.068, "O126": 2.075, "O134": 2.18, "O211": 2.198}, "iao_charge": 1.54, "iao_charge_in_the_clean_stack": 1.53}, {"atom": "O163", "bonds_angstrom": {"O120": 1.447, "Hf53": 2.181, "Hf91": 2.223}, "bond_angles_degrees": [69.7, 114.5, 139.8], "iao_charge": -0.42, "iao_charge_in_the_clean_stack": -0.81}, {"atom": "Hf65", "bonds_angstrom": {"O190": 1.917, "O144": 2.028, "O125": 2.069, "O187": 2.091, "O177": 2.175, "O183": 2.421}, "iao_charge": 1.55, "iao_charge_in_the_clean_stack": 1.55}], "new_bonds_angstrom": {"Hf53–O163": 2.18, "Hf57–O211": 2.2, "Hf80–O211": 2.27, "Hf82–O211": 1.97, "Hf91–O163": 2.22, "O120–O163": 1.45}, "broken_bonds_angstrom": {"Hf53–O120": 3.08, "Hf54–O148": 3.07, "Hf57–O163": 3.64, "Hf65–O178": 3.0, "Hf80–O163": 3.59, "Hf82–O163": 3.53}, "largest_move_of_a_host_atom_angstrom": {"within 5 Å": 2.74, "beyond": 0.44}, "included_correction_for_periodic_images_eV": 0.0, "near_atoms_angstrom": {"O211": [0.0, 0.0, 0.0], "Hf82": [1.13, -0.95, 1.29], "Hf57": [-0.84, -0.34, -2.0], "Hf80": [-0.82, 2.11, -0.12], "O143": [-0.05, 1.57, -2.02], "O134": [-2.4, 0.75, -0.93], "O126": [-1.09, -2.25, -1.23], "O163": [-2.4, -0.81, 1.26], "O156": [0.53, 2.48, 1.3], "O118": [0.45, 0.2, 2.89], "O116": [-0.32, -2.07, 2.17], "O136": [2.6, 0.69, -1.42], "O113": [1.14, -2.91, 0.24], "O128": [0.79, -1.26, -2.81], "O152": [3.06, -0.35, 1.19], "O167": [-2.37, 2.03, 1.22], "Hf91": [-1.61, -2.84, 0.79], "Hf97": [-1.37, -0.8, 3.43], "Hf53": [-3.9, 0.6, 0.55], "O120": [-2.88, -1.77, 2.23], "O158": [-2.26, -0.16, -3.36], "O110": [-4.66, -0.84, -1.01], "O133": [-4.65, 1.5, 2.22], "O161": [-5.15, 1.47, -0.88], "O142": [-5.22, -0.84, 1.41], "O127": [4.43, -2.2, 4.04], "O102": [2.83, -1.11, 5.62], "Hf75": [-5.85, 0.14, 3.1], "O148": [-5.84, -1.69, 3.97], "O191": [4.89, 0.61, 5.81], "O183": [-4.44, -3.52, 5.11], "Hf54": [5.01, -1.47, 5.93], "Hf92": [-5.01, -1.68, 5.94], "Hf66": [-6.1, -3.72, 3.67], "O114": [4.08, -2.23, 7.53], "O177": [6.36, -3.02, 5.84], "O164": [-6.47, -0.61, 6.83], "O144": [-6.2, -5.38, 4.9], "O187": [-4.91, -3.02, 7.67], "Hf65": [-5.78, -4.69, 6.76], "O190": [-5.07, 5.26, 7.73], "O125": [5.6, -5.26, 7.55]}}, "higher_forms_without_the_electronic_search": {"HSE06": [{"eV_higher": 0.14, "net_spin_moment_mu_B": 0, "new_bonds_angstrom": {"Hf80–O211": 2.16, "Hf82–O211": 2.07, "Hf91–O163": 2.37, "O163–O211": 1.42}, "broken_bonds_angstrom": {"Hf62–O178": 2.93, "Hf80–O163": 3.09}}], "r²SCAN": [{"eV_higher": 0.14, "net_spin_moment_mu_B": 0, "new_bonds_angstrom": {"Hf80–O211": 2.15, "Hf82–O211": 2.07, "Hf91–O163": 2.42, "O163–O211": 1.46}, "broken_bonds_angstrom": {"Hf80–O163": 3.1}}, {"eV_higher": 0.21, "net_spin_moment_mu_B": 0, "new_bonds_angstrom": {"Hf80–O211": 2.13, "Hf82–O211": 2.53, "Hf91–O163": 2.22, "O156–O211": 1.49}, "broken_bonds_angstrom": {"Hf51–O122": 2.96, "Hf62–O178": 3.09, "Hf65–O183": 2.85, "Hf80–O163": 2.88}}, {"eV_higher": 0.24, "net_spin_moment_mu_B": 0, "new_bonds_angstrom": {"Se7–Hf94": 3.07, "Hf58–O211": 2.04, "Hf63–O211": 2.19, "Hf82–O136": 2.78, "O136–O211": 1.47}, "broken_bonds_angstrom": {"Hf63–O136": 3.25}}, {"eV_higher": 0.36, "net_spin_moment_mu_B": 0, "new_bonds_angstrom": {"Hf57–O211": 2.34, "Hf82–O211": 2.04, "Hf91–O163": 2.54, "O163–O211": 1.5}}]}}, {"charge": "−2", "formation_energy_eV": {"HSE06": -0.89, "HISS": -0.7, "r²SCAN": -1.72}, "in_HSE06": {"net_spin_moment_mu_B": 0, "atoms": [{"atom": "O211", "bonds_angstrom": {"Hf58": 2.007, "Hf63": 2.036, "Hf94": 2.069}, "bond_angles_degrees": [101.7, 102.1, 143.7], "iao_charge": -0.7}, {"atom": "Hf54", "bonds_angstrom": {"O114": 1.996, "O177": 2.075, "O127": 2.089, "O191": 2.093, "O164": 2.124, "O102": 2.234}, "iao_charge": 1.52, "iao_charge_in_the_clean_stack": 1.52}, {"atom": "O148", "bonds_angstrom": {"Hf75": 2.05, "Hf66": 2.073, "Hf92": 2.084}, "bond_angles_degrees": [101.4, 113.1, 145.5], "iao_charge": -0.76, "iao_charge_in_the_clean_stack": -0.78}, {"atom": "Hf58", "bonds_angstrom": {"O211": 2.007, "O176": 2.085, "O145": 2.087, "O157": 2.099, "O152": 2.158, "O136": 2.268, "O151": 2.401}, "iao_charge": 1.48, "iao_charge_in_the_clean_stack": 1.53}, {"atom": "O101", "bonds_angstrom": {"Hf64": 1.943, "Hf52": 2.144, "Hf63": 2.23}, "bond_angles_degrees": [103.5, 105.4, 109.2], "iao_charge": -0.74, "iao_charge_in_the_clean_stack": -0.81}, {"atom": "Hf63", "bonds_angstrom": {"O150": 2.002, "O211": 2.036, "O188": 2.162, "O143": 2.171, "O194": 2.189, "O101": 2.23, "O165": 2.25}, "iao_charge": 1.55, "iao_charge_in_the_clean_stack": 1.57}, {"atom": "O136", "bonds_angstrom": {"Hf94": 2.167, "Hf82": 2.19, "Hf73": 2.249, "Hf58": 2.268}, "bond_angles_degrees": [87.2, 91.2, 98.9, 100.4, 132.3, 135.0], "iao_charge": -0.8, "iao_charge_in_the_clean_stack": -0.73}, {"atom": "Hf64", "bonds_angstrom": {"O101": 1.943, "O162": 2.023, "O193": 2.141, "O188": 2.148, "O159": 2.183, "O141": 2.216}, "iao_charge": 1.56, "iao_charge_in_the_clean_stack": 1.61}], "new_bonds_angstrom": {"Hf58–O211": 2.01, "Hf63–O211": 2.04, "Hf73–O136": 2.25, "Hf82–O136": 2.19, "Hf94–O211": 2.07, "Hf98–O152": 2.49}, "broken_bonds_angstrom": {"Hf54–O148": 3.16, "Hf58–O101": 3.18, "Hf63–O136": 4.29, "Hf64–O109": 2.9, "Hf65–O178": 3.1, "Hf70–O145": 3.21}, "largest_move_of_a_host_atom_angstrom": {"within 5 Å": 1.89, "beyond": 0.57}, "included_correction_for_periodic_images_eV": 0.15, "near_atoms_angstrom": {"O163": [0.05, 0.02, -0.01], "Hf82": [1.38, -0.89, 1.17], "Hf57": [-0.85, -0.27, -2.03], "Hf80": [-0.69, 2.16, -0.14], "O134": [-2.33, 0.76, -0.9], "O143": [-0.05, 1.62, -2.09], "O126": [-1.11, -2.2, -1.27], "O156": [0.73, 2.43, 1.27], "O116": [-0.15, -1.96, 2.11], "O118": [0.55, 0.27, 2.86], "O136": [2.81, -0.96, -0.49], "Hf91": [-1.48, -2.66, 0.73], "O128": [0.79, -1.23, -2.78], "O211": [2.58, 1.25, -1.3], "O113": [1.09, -2.96, 0.21], "O167": [-2.2, 2.03, 1.27], "Hf94": [2.65, -0.38, -2.57], "O152": [3.27, 0.02, 1.79], "O194": [0.77, 3.73, -0.89], "Hf63": [1.79, 2.69, -2.52], "Hf58": [4.07, 0.86, -0.02], "O145": [3.43, 2.44, 1.18], "Hf52": [2.11, 3.89, 0.68], "O150": [2.27, 1.19, -3.75], "O101": [3.21, 3.71, -1.14], "Hf73": [4.44, -2.37, -1.12], "O165": [0.18, 3.95, -3.46], "O157": [5.28, -0.83, 0.25], "O162": [1.61, -5.13, -1.78], "O176": [5.55, 1.56, -1.32], "O188": [2.79, 4.37, -3.42], "O151": [5.89, 1.82, 1.21], "O102": [2.85, -1.05, 5.56], "O127": [4.47, -2.31, 4.1], "O141": [3.17, -5.69, 0.43], "Hf75": [-5.75, 0.17, 3.12], "O193": [4.94, -4.43, -1.18], "Hf64": [3.49, 5.54, -1.75], "O148": [-5.68, -1.69, 3.98], "O191": [4.88, 0.67, 5.87], "Hf54": [5.03, -1.42, 5.9], "Hf92": [-4.96, -1.66, 5.94], "Hf66": [-6.08, -3.7, 3.72], "O159": [5.23, 5.53, -3.07], "O114": [4.09, -2.2, 7.48], "O177": [6.39, -2.98, 5.85], "O164": [-6.44, -0.57, 6.79]}}, "higher_forms_without_the_electronic_search": {"r²SCAN": [{"eV_higher": 0.68, "net_spin_moment_mu_B": 0, "new_bonds_angstrom": {"Hf52–O211": 2.26, "Hf58–O211": 2.0, "Hf63–O211": 2.03, "Hf73–O136": 2.45, "Hf75–O151": 2.35, "Hf82–O136": 2.46, "Hf90–O99": 2.43, "Hf98–O152": 2.8}, "broken_bonds_angstrom": {"Hf52–O99": 3.04, "Hf58–O101": 3.23, "Hf58–O151": 3.19, "Hf63–O136": 3.96, "Hf64–O109": 3.18, "Hf70–O145": 3.63}}, {"eV_higher": 0.73, "net_spin_moment_mu_B": 0, "new_bonds_angstrom": {"Hf52–O211": 2.23, "Hf58–O211": 2.0, "Hf63–O211": 1.97, "Hf64–O185": 2.52, "Hf73–O136": 2.46, "Hf75–O151": 2.33, "Hf82–O136": 2.56, "Hf90–O99": 2.48, "Hf98–O152": 2.69}, "broken_bonds_angstrom": {"Hf52–O99": 3.05, "Hf58–O101": 3.69, "Hf58–O151": 3.11, "Hf63–O136": 3.87, "Hf63–O188": 3.78, "Hf64–O109": 3.44, "Hf70–O145": 3.73}}, {"eV_higher": 1.33, "net_spin_moment_mu_B": 0, "new_bonds_angstrom": {"Hf52–O211": 2.56, "Hf70–O211": 2.21, "Hf80–O211": 2.15, "Hf81–O156": 2.04, "Hf82–O211": 2.24, "Hf91–O163": 2.28}, "broken_bonds_angstrom": {"Hf51–O122": 2.95, "Hf62–O178": 3.13, "Hf65–O183": 2.89, "Hf70–O156": 2.94}}, {"eV_higher": 1.43, "net_spin_moment_mu_B": 0, "new_bonds_angstrom": {"Hf52–O211": 2.14, "Hf58–O211": 2.83, "Hf63–O211": 2.19, "Hf64–O194": 2.4, "Hf80–O211": 2.06, "Hf81–O156": 2.13, "Hf91–O163": 2.48}, "broken_bonds_angstrom": {"Hf62–O178": 3.16, "Hf65–O183": 2.88, "Hf70–O156": 3.0, "Hf80–O194": 3.26}}]}}], "to_add_to_HSE06's_formation_energies_eV": {"with O from amorphous HfO₂ that is in equilibrium with the element Hf": 5.25}, "charges_tried_and_not_held": {"HSE06": {"+1": "a hole lay in the stack's own filled states, wholly or in part", "−1": "a hole lay in the stack's own filled states, wholly or in part"}, "r²SCAN": {"+1": "a hole lay in the stack's own filled states, wholly or in part", "−1": "a hole lay in the stack's own filled states, wholly or in part"}}, "agreement_of_the_functionals": {"formation_energies_of_one_sign": "2 of 2"}, "run_times": ["r²SCAN relaxation in our DFT code, 18 runs (210 to 211 atoms): 117 to 1,588 s each on 16 vCPUs (AMD EPYC, AMD EPYC 9755, Intel Xeon).", "search of the defect's forms with the learned potential PET-MAD, 2 runs (211 atoms): 576 to 670 s each on 16 vCPUs (AMD EPYC).", "r²SCAN single point with a search for lower states in our DFT code, 4 runs (210 to 211 atoms): 329 to 467 s each on 32 vCPUs (AMD EPYC).", "r²SCAN rough single points on the proposed forms in our DFT code, 8 runs (211 atoms): 187 to 781 s each on 16 vCPUs (AMD EPYC, Intel Xeon).", "relaxations with a learned potential, and not DFT, 4 runs (211 atoms): 7 to 15 s each on one shared H100.", "HSE06 relaxation in our DFT code, 2 runs (210 to 420 atoms): 37 to 58 s each on one H200.", "HSE06 single point with a search for lower states in our DFT code (210 atoms): 66 s on one H200.", "HSE06 relaxation in our DFT code, 5 runs (211 atoms): 400 to 3,394 s each on 32 vCPUs (AMD EPYC, Intel Xeon).", "HSE06 single point with a search for lower states in our DFT code, 2 runs (211 atoms): 65 to 66 s each on one H100.", "HISS single point with a search for lower states in our DFT code, 2 runs (211 atoms): 94 to 102 s each on one H100.", "HISS single point with a search for lower states in our DFT code (210 atoms): 122 s on one H200.", "TASK single point with a search for lower states in our DFT code, 2 runs (211 atoms): 31 to 36 s each on one H100.", "TASK single point with a search for lower states in our DFT code (210 atoms): 364 s on 32 vCPUs (AMD EPYC).", "r²SCAN relaxation in our DFT code (210 atoms): 24 s on one H100.", "HSE06 relaxation in our DFT code, 2 runs (421 atoms): 89 to 96 s each on one H100."]}